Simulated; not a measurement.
{"step": "Al(CH3)2(Cp)* → Al(CH3)2* + (Cp)*", "abbreviations": {"Cp": "cyclopentadienyl, C5H5"}, "face": "η₂-CuAl(001)", "about": "Part of a network of reactions for the thermal atomic layer deposition of CuAl on itself. The slab was cut from the crystal at rev-vdW-DF2's lattice (a = 12.064, b = 4.085, c = 6.914 Å), and is 11.3 Å thick, with its lowest 70% of atoms held and Al and Cu outermost. That cell is monoclinic, with β = 124.9°. In rev-vdW-DF2 it had the lowest surface energy of 43 endings of 6 low-index faces that aren't polar, each in its smallest cell, at chemical potentials midway between those of the film's equilibria with its two neighbouring solids. In rev-vdW-DF2's tests of this slab with Cl, CO and an adatom, a finer k-mesh than the energies' moved an energy of adsorption by up to 0.02 eV (1.6%), a wider cell (where the site was the same) by 0.01 eV (1.1%), and more held layers by 0.05 eV (3.6%), where the percentages are of those energies' mean size. The film is taken to be this form of the crystal, though it may grow in another, or be amorphous.", "method": "Plane-wave PAW DFT in our DFT code. rev-vdW-DF2 made the structures and vibrations, from starts that learned potentials proposed, and r²SCAN+rVV10, optB88-vdW and RPBE are single points on those structures. optB88-vdW is close kin to rev-vdW-DF2, so their agreement shows little, and RPBE has no dispersion, so it binds large fragments too weakly. A star marks what is adsorbed. Each fragment is alone in its cell on a clean face, where a film that grows is crowded and rough. Energies are electronic, with no zero-point energy unless they say so. The slab is Al60Cu55, with its lowest 80 atoms held, in a cell of 1.23 nm² by 30 Å, with a dipole correction. Its k-mesh is 2×2 shifted for structures and 3×3 shifted for energies, which are extrapolated from a Gaussian smearing of 0.2 eV. Each energy had a search for lower electronic states. rev-vdW-DF2's also tested for a magnet, and the other methods have spin only where it found one. Wavenumbers are with the slab held still, so by the reduced mass the stretch of a bond to one of its atoms is too low, by up to about half where that atom is much the lighter. Reactants and products are each at their lowest found, and apart, from runs that aren't among those timed here. Free molecules and solids were relaxed in rev-vdW-DF2 too, in cells and meshes of their own, and each method has one cutoff for them and the slab. Atoms count as bonded within 1.22 times the sum of their covalent radii plus 0.1 Å, and hollows of different stacking aren't told apart.", "search": "The learned potential PET-MAD began 32 scans, and refined the lowest, which it also tried at 24 other places. Another learned potential climbed from 32 copies of the lowest tops. DFT tried 3 of the lowest paths, and a lower one may exist. Moves between sites and conformers are taken to be faster than the step. One calculator jumped between all these structures, which is the likely cause of any warning on its trajectory's energy.", "known_errors": ["Against 15 barriers of small molecules on Ru, Rh, Ir and NiAl, derived from measurements (three are those of functionals that match molecular beams, one of them RPBE), the mean absolute error was 0.41 eV (46% of the mean size) in rev-vdW-DF2, 0.50 (55%) in r²SCAN+rVV10, 0.35 (39%) in optB88-vdW and 0.16 (18%) in RPBE. On average rev-vdW-DF2 put the 7 from the gas 0.56 eV (77%) too low, the 5 splittings on the surface 0.29 eV (31%) too low and the 3 recombinations 0.28 eV (22%) too high. In rev-vdW-DF2, 29 differences between them of over 0.2 eV (0.87 on average) were 58% off, and 86% had the right sign. So rev-vdW-DF2 missed our pass mark (0.2 eV and 25%, with differences under 50% off and 85% right in sign). RPBE met it. Trends between faces are barely tested. No measured case had a halogen, a precursor or a large ligand, or was on Mo or a silicide.", "In all 26 whole reactions that were checked against tabulated enthalpies (of metal halides, carbonyls and RuO₄), all four methods put the way from the gaseous precursor to the film too far uphill, by a mean 1.6 to 1.9 eV a molecule (47% to 57% of the mean size). Their spread doesn't show this error, and how it's shared among the steps is unknown.", "A random 162 steps were searched again on PET-MAD alone, about three times as hard and from another seed. In rev-vdW-DF2 its top was over 0.1 eV lower (about 14% of a typical barrier) in 24, and that much higher in 11. Only 10 of the lower ones were converged saddles that lead to the products, and those were at most 0.5 eV lower.", "As a test of the program alone, VASP made r²SCAN+rVV10 single points on the same structures for 1099 steps of smaller fragments without spin. Its barriers differed from our DFT code's by a mean 0.004 eV (0.6% of their mean size), and by at most 0.03."], "outcome": "The top is a saddle that was converged on DFT's forces, with a negative curvature along its mode. DFT relaxations from its two sides gave the structures before and after it. Those could stop at 0.05 eV/Å, so either may be a shelf and no true minimum.", "top_above_the_reactants_eV": {"rev-vdW-DF2": 0.11, "r²SCAN+rVV10": 0.23, "optB88-vdW": 0.08, "RPBE": 0.26, "range": "0.18 eV, 106% of their mean size (0.15 eV without RPBE)"}, "top_above_the_free_molecule_eV": {"rev-vdW-DF2": -1.44, "r²SCAN+rVV10": -1.46, "optB88-vdW": -1.55, "RPBE": 0.01, "range": "1.56 eV, 140% of their mean size (0.11 eV without RPBE)", "signs": "too near zero to tell"}, "reaction_energy_eV": {"rev-vdW-DF2": -0.24, "r²SCAN+rVV10": -0.18, "optB88-vdW": -0.21, "RPBE": -0.23, "range": "0.06 eV, 28% of their mean size (0.06 eV without RPBE)", "signs": "agree"}, "rates": {"about": "By transition-state theory, at kT/h over the highest in free energy of the top and the two sides, with no tunnelling, diffusion or count of equivalent paths. Where two fragments meet, a constant is per site, and is to be multiplied by both coverages. The adsorbate's atoms vibrate harmonically on a rigid slab, with imaginary modes and those under 50 cm⁻¹ raised to that, which understates the entropy of what is loosely bound.", "°C": [200, 300, 400], "forward": {"rev-vdW-DF2_zero_point_change_to_the_top_eV": -0.04, "rev-vdW-DF2_prefactor_over_the_top_at_300_°C_per_s": "3.1e+11", "log10_rate_constant_per_s": {"rev-vdW-DF2": [10.9, 11.0, 11.0], "r²SCAN+rVV10": [9.5, 9.9, 10.1], "optB88-vdW": [11.1, 11.2, 11.2], "RPBE": [9.2, 9.6, 9.9], "range": [1.9, 1.6, 1.3], "range_without_RPBE": [1.6, 1.3, 1.1]}}, "backward": {"rev-vdW-DF2_zero_point_change_to_the_top_eV": -0.03, "rev-vdW-DF2_prefactor_over_the_top_at_300_°C_per_s": "1.5e+11", "log10_rate_constant_per_s": {"rev-vdW-DF2": [7.9, 8.4, 8.8], "r²SCAN+rVV10": [7.2, 7.9, 8.4], "optB88-vdW": [8.4, 8.9, 9.2], "RPBE": [6.4, 7.2, 7.7], "range": [2.0, 1.7, 1.5], "range_without_RPBE": [1.2, 1.0, 0.8]}}, "from_the_gas": {"about": "Of an ideal gas that is trapped at every collision, and then either leaves or takes this step, on 15 sites a nm².", "collisions_per_site_and_s_at_10_Pa": [7300.0, 6600.0, 6100.0], "log10_chance_per_collision": {"rev-vdW-DF2": [0.0, 0.0, 0.0], "r²SCAN+rVV10": [0.0, 0.0, 0.0], "optB88-vdW": [0.0, 0.0, 0.0], "RPBE": [-7.3, -7.2, -7.2], "range": [7.3, 7.2, 7.2], "range_without_RPBE": [0.0, 0.0, 0.0]}}}, "in_rev-vdW-DF2": {"apart": {"Al(CH3)2(Cp)*": "Al to 1 Al and 1 Cu; C to 1 Al (×2)", "Al(CH3)2*": "Al to 3 Al and 2 Cu; C to 1 Al", "(Cp)*": "C to 1 Al"}, "along_the_path": {"before": {"eV_against_the_top_on_the_structures_mesh": -0.13, "parting_Al1–C18_Å": 2.43, "bonded": "Al to 2 Al and 1 Cu; C to 1 Al (×4)"}, "top": {"eV_against_the_top_on_the_structures_mesh": 0.0, "parting_Al1–C18_Å": 3.32, "bonded": "Al to 2 Al and 2 Cu; C to 1 Al (×4)"}, "after": {"eV_against_the_top_on_the_structures_mesh": -0.07, "parting_Al1–C18_Å": 3.98, "bonded": "Al to 3 Al and 2 Cu; C to 1 Al (×4)"}}, "at_the_top": {"bonds_to_the_slab_Å": {"Al1–Cu(s)": [2.42, 2.81], "Al1–Al(s)": [2.6, 2.87], "C6–Al(s)": [2.36], "C10–Al(s)": [2.11], "C12–Al(s)": [2.03], "C14–Al(s)": [2.1]}, "own_bonds_Å": {"Al1–C2": 1.97, "Al1–C6": 2.08, "C10–C12": 1.55, "C12–C14": 1.55, "C14–C16": 1.48, "C10–C18": 1.48, "C16–C18": 1.37}, "bader_charge_e": -1.41, "bader_charges_e": {"Al1": 1.88, "C2": -0.71, "C6": -0.87, "C10": -0.52, "C12": -0.58, "C14": -0.52, "C16": -0.07, "C18": -0.08}, "work_function_eV": {"clean": 4.09, "with_it": 3.99}, "d_band_centre_of_the_bonded_atoms_when_clean_eV": -3.68, "largest_move_of_a_slab_atom_Å": 0.46, "wavenumbers_cm-1": "49i 75 92 106 122 142 158 168 171 189 206 212 259 310 315 465 548 552 564 616 625 634 675 688 733 772 842 851 891 892 962 976 996 1007 1073 1136 1170 1201 1202 1228 1314 1368 1383 1391 1397 1481 2827 2899 2924 2946 2947 2950 2992 2996 3007 3069 3091", "structure_Å": "Al1 0.00 0.00 1.56; C2 0.70 -1.25 2.93; H3 0.07 -2.14 3.00; H4 0.70 -0.75 3.91; H5 1.73 -1.58 2.71; C6 -1.91 0.50 2.23; H7 -1.58 0.99 3.17; H8 -2.78 1.11 1.92; H9 -2.32 -0.49 2.47; C10 1.04 4.10 2.13; H11 0.54 4.99 2.55; C12 2.57 4.28 1.91; H13 2.96 4.93 2.72; C14 3.14 2.86 2.12; H15 4.16 2.83 2.53; C16 2.11 2.17 2.93; H17 2.28 1.21 3.43; C18 0.94 2.87 2.94; H19 0.03 2.57 3.46; Cu(s) -0.32 -0.54 -1.18; Al(s) -1.64 1.30 0.03; Al(s) 2.04 -0.65 -0.36; Cu(s) 0.83 1.44 -0.19; Al(s) 0.00 3.75 0.33; Al(s) 3.12 5.21 0.19; Al(s) 3.34 1.82 0.30"}}, "notes": ["No barrier was sought between the gas and its adsorbed state."], "run_times": ["a search for a fragment's poses with the learned potential PET-MAD (134 atoms): 1,398 s on 16 vCPUs (Intel Xeon).", "a search for a step's saddles with the learned potential PET-MAD (134 atoms): 2,815 s on 16 vCPUs (Intel Xeon).", "rev-vdW-DF2 search for a saddle and its ends in our DFT code, with the learned potential PET-MAD choosing the steps, 2 runs (134 atoms): 599 to 658 s each on 16 vCPUs (AMD EPYC).", "rev-vdW-DF2 relaxation of a slab in our DFT code (115 atoms): 109 s on 16 vCPUs (Intel Xeon).", "rev-vdW-DF2 single point on a slab in our DFT code, with a search for lower electronic states, 3 runs (115 to 134 atoms): 36 to 521 s each on 16 vCPUs (AMD EPYC).", "r²SCAN+rVV10 single point on a slab in our DFT code, with a search for lower electronic states, 2 runs (115 to 134 atoms): 228 to 413 s each on 16 vCPUs (AMD EPYC).", "optB88-vdW single point on a slab in our DFT code, with a search for lower electronic states, 2 runs (115 to 134 atoms): 135 to 242 s each on 16 vCPUs (Intel Xeon).", "RPBE single point on a slab in our DFT code, with a search for lower electronic states, 2 runs (115 to 134 atoms): 85 to 103 s each on 16 vCPUs (AMD EPYC, Intel Xeon).", "searches for saddles and their ends with a learned potential, and not DFT (134 atoms): 29 s on one shared H100.", "rev-vdW-DF2 force constants of an adsorbate by finite differences in our DFT code, 4 runs (134 atoms): 708 to 1,168 s each on 16 vCPUs (AMD EPYC, Intel Xeon)."]}